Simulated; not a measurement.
{"formula": "ScMgAg4", "space_group": "Cmmm", "property": "optical response and colour of a metal", "method": {"name": "r²SCAN", "program": "dft", "known_error": "In our tests on 21 metals, its reflectance near 633 nm missed the measured one by 4 percentage points in the median, but by 19 to 28 in copper, TiN and AuAl₂, and in an earlier test by 38 in VN."}, "notes": ["The spectrum is that of independent particles, without local fields or spin–orbit coupling. The free electrons' damping isn't calculated, but taken as 0.1 eV. The transitions between bands are smeared by 0.1 eV, and their lifetimes, which would smooth peaks and dips, are left out.", "A reflectance is a flat surface's at normal incidence, and the colour is that of its mirror reflection in daylight. They and ε are means over polarisations. The film is free-standing and has that mean ε, and the sunlight is AM1.5G. The sphere is far smaller than the wavelength, and a value for a range is a mean over photon energy. The dip is the lowest clear local minimum from 390 to 750 nm, and its place is only rough.", "r²SCAN puts the filled d bands of Ag too high, so any transitions from them begin too low, in a true metal by some tenths of an eV.", "The lowest plasmon is taken as the first energy at which ε₁ rises through zero with an ε₂ under 2, or under 5 if that zero is sharp. The strongest peak of energy loss can lie far higher. Over 8 eV ε₁ often grazes zero, so the plasmon can be many eV wide, and another zero could have counted. Its energy hasn't been tested against measurement."], "values": {"unscreened_plasma_energy_of_free_electrons_eV": 5.29, "least_unscreened_plasma_energy_over_polarisations_eV": 5.11, "polarisation_of_plasmon_and_onset": "none, as they are those of the mean ε", "lowest_plasmon_eV": 9.31, "interband_onset_eV": null, "reflectance_percent": {"450 nm": 45, "550 nm": 49, "633 nm": 51, "650 nm": 52}, "permittivity_at_633_nm": {"ε1": -2.3, "ε2": 14}, "dip_in_reflectance": {"wavelength_nm": 430, "reflectance_percent": 44}, "interband_ε2": {"0.5 eV": 51, "0.75 eV": 26, "1 eV": 16, "1.25 eV": 15, "1.5 eV": 15, "2 eV": 14, "3 eV": 12, "5 eV": 5.0}, "plasmonic_quality_−ε1/ε2_at_633_nm": 0.16, "colour_CIELAB": {"L*": 76, "a*": 1, "b*": 4, "C*": 4}, "sunlight_absorbed_by_an_opaque_piece_percent": 40, "daylight_through_a_10_nm_film_percent": 33, "width_of_hyperbolic_range_eV": 0.0, "absorption_of_a_small_sphere_in_water_um2_per_um3": {"400 to 700 nm": 20, "700 to 1350 nm": 7.9}, "mean_interband_ε2_from_800_to_2500_nm": 22}, "structure": {"cell": {"a": 4.918, "b": 9.015, "c": 4.915}, "sites": [["Sc", "2a", 0, 0, 0], ["Mg", "2c", 0.5, 0, 0.5], ["Ag", "4i", 0, 0.3349, 0], ["Ag", "4j", 0, 0.1681, 0.5]], "relaxed_in": "r²SCAN", "starting_structure": "a calculated one from the Alexandria database"}, "ground_state": {"method": "r²SCAN", "program": "dft", "energy_above_hull_meV_per_atom": 26, "magnetic_order": "none"}, "notes_on_the_results": {"notes": ["The free electrons' plasma energy is 5.29 eV (5.1 along a, 5.5 along b and 5.3 along c). The mean ε₁ first rises through zero at 2.86 eV, but with an ε₂ of 11 that is too damped to count as a plasmon. The lowest zero that is sharp, or has little loss, is the plasmon at 9.31 eV.", "The mean ε₂ of the transitions between bands is already over 1 at 0.3 eV, the lowest energy that is looked at, so no onset is given. A clear window, in which it stays under 1 just above the plasmon, is looked for only where the plasmon lies under 5 eV.", "At 633 nm, depending on the polarisation, it reflects 48% along a, 58% along b and 48% along c, a contrast of 10 points.", "The absorption of a small sphere of it in water has no strong, clear peak between 0.5 and 5 eV, but rises to 97 μm² per μm³ by 5 eV. The sphere's plasmon needs ε₁ near −3.5 and a small ε₂.", "From 2.76 eV to 3.20 eV, ε₁ is negative for one polarisation and positive for another, and that is the widest of several such stretches. But to count as hyperbolic it has to be larger in size than ε₂ in both, and no such range is 0.05 eV wide. Within that stretch it comes nearest at 3.00 eV, where ε is −0.14 + 12i along a, −2.0 + 14i along b and 1.5 + 11i along c."]}, "run_times": {"this_property": ["r²SCAN single point with independent-particle optics (6 atoms, 560 k-points, 280-point k-mesh for the optics, 88 bands, k·p interpolation between the k-points): 61 s on 4 vCPUs (AMD EPYC)."]}}